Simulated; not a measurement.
{"formula": "Zr2Ni21B6", "space_group": "Fm-3m", "property": "Bader charges", "method": {"name": "r²SCAN, with Bader's analysis of the density", "program": "our DFT code", "known_error": "In our tests on over 100 crystals, our DFT code's and VASP's mean charges of an element differed by 0.01 e in the median, and by about 0.3 e at most, in perchlorates, where our DFT code's match a calculation with all the electrons."}, "notes": ["Sites are numbered by element in the order of the structure's list, and are given only where an element's atoms differ by 0.05 e or more.", "A Bader charge is not an oxidation state: in a salt it's usually smaller, and in an alloy it also counts how the atoms share the space.", "Our own script averages the atoms' charges, and gives any maximum of the density on a bond between two like atoms of a non-metal or metalloid to those atoms.", "Electrons between the atoms, as in an electride, count as an atom's unless the density has a maximum there."], "values": {"mean_charges_e": {"Zr": 1.67, "Ni": -0.08, "B": -0.29}, "charges_of_unlike_sites_e": {"Ni1": 0.17, "Ni2": -0.06, "Ni3": -0.1}, "mean_basin_volumes_Å3": {"Zr": 12.1, "Ni": 10.6, "B": 7.2}}, "structure": {"cell": {"a": 10.497}, "sites": [["Zr", "8c", 0.25, 0.25, 0.25], ["Ni", "4a", 0, 0, 0], ["Ni", "32f", 0.386, 0.386, 0.386], ["Ni", "48h", 0, 0.1695, 0.1695], ["B", "24e", 0.2686, 0, 0]], "relaxed_in": "r²SCAN", "starting_structure": "a measured one from the Crystallography Open Database"}, "ground_state": {"method": "r²SCAN", "program": "our DFT code", "energy_above_hull_meV_per_atom": 0, "magnetic_order": "none"}, "run_times": {"this_property": ["Our DFT code, r²SCAN single point with Bader charges (29 atoms, 7×7×7 k-mesh): 37 s on 16 vCPUs (AMD EPYC)."]}}